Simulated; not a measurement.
{"material": "amorphous Ga₀.₈Mg₀.₂O₁.₄ on Si", "family": "amorphous insulators on silicon, germanium and other cubic channels", "design": {"channel": "Si", "host": "Ga", "guest": "Mg", "share": 0.2, "nitrogen": 0}, "what": "one periodic stack of amorphous Ga₀.₈Mg₀.₂O₁.₄ and Si(001), with two interfaces", "formula": "Ga44Mg11O93Si88", "method": "A stack is periodic, with two abrupt interfaces on Si(001), and has no native oxide, interlayer, hydrogen or fixed charge. The insulator has just enough extra anions to take the electrons of the faces' cut bonds. The insulator was melted and quenched between the faces by the learned potential PET-MAD, with every mass set to 25 u, under restraints that keep the channel whole, its back bonds free of anions, the anions apart and the film unpolarised. Then r²SCAN relaxed it for up to about eight steps at one k-point, with the channel's inner planes held, and lined up the two sides by the potentials at their atoms. The insulator's edges are medians over 6 cells of the glass alone, which PET-MAD quenched and r²SCAN relaxed. They are from PBE0 with 1/ε∞ of exact exchange, in one snapshot of PET-MAD's zero-point and 300 K vibrations. The channel's edges are HSE06's at r²SCAN's lattice, with the valence edge raised as spin–orbit coupling raises r²SCAN's. The code is our DFT code, but for the channel's lattice and spin–orbit shift and the glass's ε∞, which are VASP's.", "check_against_measurements": {"summary": "This method failed its check, against internal photoemission from one group on 12 channels and photoemission from seven groups on silicon. Between channels, a change in the insulator's conduction edge over the channel's valence edge was 0.68 eV off (root mean square), where 0.5 was allowed and predicting no change gives 0.70. A change of insulator was 0.69 eV off for electrons, against 0.64, and 0.87 for holes, against 0.92. Without silica, both were about twice as far off as predicting no change. Against internal photoemission, the conduction edges of insulators other than silica lay 0.5 eV too low on silicon, on average, and 0.5 eV too high on germanium. Barriers for holes were 0.7 eV too high on average, and Al₂O₃'s and HfO₂'s on silicon 0.9 to 2.3 eV too high. Nine of the alloy channels weren't compared, SiGe among them. The channel's gap, which the barrier for electrons subtracts, is unchecked, as are the density, the permittivity and the bonds.", "properties": {}}, "caveats": ["The potential feels no long-range field, and it sets where the ions near the interface end up, and so the interface's dipole. Melting eight pairs again in r²SCAN moved their mean barriers by up to 0.7 eV, and the standard errors leave that out.", "A stack has a gap if r²SCAN gives it over 0.3 eV at its one k-point. The others are averaged in, and the mean is unsound if they are the majority.", "By our own rule, a cell is partly crystallised if its cations' strongest Bragg peak is over half a perfect crystal's. Glassy ones have 0.15 to 0.4 of it, and some lie between.", "The hybrid's gaps of these glasses can miss those of real films by about 2 eV either way. Silica's is 9.9 eV against a measured 8.9 (Afanas'ev and Stesmans, 2000)."], "this_stack": {"electron_barrier_ev": null, "hole_barrier_ev": null, "r2scan_gap_at_one_k_point_ev": 0.112}, "mean_of_all_stacks": {"electron_barrier_ev": null, "hole_barrier_ev": null, "percent_with_a_gap": 10.0}, "partly_crystallised": false, "strongest_bragg_peak_of_the_cations": 0.267, "mean_atom_of_the_channel_faces": {"bonds_to_insulator_anions": 2.062, "bonds_to_insulator_cations": 0.125, "bonds_along_the_face": 0.0, "share_with_under_four_bonds": 0.0}, "largest_force_left_ev_angstrom": 0.131, "quench_ps": 13.8, "structure_from_learned_potential": {"lattice_angstrom": [[10.88, 0.0, 0.0], [0.0, 10.88, 0.0], [0.0, 0.0, 31.479]], "sites_fractional": [["Si", 0.9737, 0.9723, 0.4341], ["Si", 0.2488, 0.2606, 0.4331], ["Si", 0.9764, 0.4855, 0.4297], ["Si", 0.2824, 0.7644, 0.4342], ["Si", 0.4812, 0.9898, 0.431], ["Si", 0.7799, 0.2698, 0.4322], ["Si", 0.4604, 0.4674, 0.4412], ["Si", 0.7536, 0.7763, 0.4311], ["Si", 0.1191, 0.3756, 0.3882], ["Si", 0.3639, 0.1248, 0.3898], ["Si", 0.126, 0.8683, 0.3932], ["Si", 0.3776, 0.6162, 0.3915], ["Si", 0.62, 0.3744, 0.3955], ["Si", 0.8794, 0.1234, 0.3892], ["Si", 0.6241, 0.8868, 0.3864], ["Si", 0.8637, 0.6277, 0.3898], ["Si", 0.0013, 0.2475, 0.345], ["Si", 0.2443, 0.996, 0.3467], ["Si", 0.9992, 0.7473, 0.3474], ["Si", 0.2489, 0.5003, 0.3464], ["Si", 0.4994, 0.249, 0.3483], ["Si", 0.7528, 0.005, 0.3445], ["Si", 0.5004, 0.7474, 0.3469], ["Si", 0.7411, 0.498, 0.3475], ["Si", 0.125, 0.125, 0.3024], ["Si", 0.375, 0.375, 0.3024], ["Si", 0.125, 0.625, 0.3024], ["Si", 0.375, 0.875, 0.3024], ["Si", 0.625, 0.125, 0.3024], ["Si", 0.875, 0.375, 0.3024], ["Si", 0.625, 0.625, 0.3024], ["Si", 0.875, 0.875, 0.3024], ["Si", 0.0, 0.0, 0.2592], ["Si", 0.25, 0.25, 0.2592], ["Si", 0.0, 0.5, 0.2592], ["Si", 0.25, 0.75, 0.2592], ["Si", 0.5, 0.0, 0.2592], ["Si", 0.75, 0.25, 0.2592], ["Si", 0.5, 0.5, 0.2592], ["Si", 0.75, 0.75, 0.2592], ["Si", 0.125, 0.375, 0.216], ["Si", 0.375, 0.125, 0.216], ["Si", 0.125, 0.875, 0.216], ["Si", 0.375, 0.625, 0.216], ["Si", 0.625, 0.375, 0.216], ["Si", 0.875, 0.125, 0.216], ["Si", 0.625, 0.875, 0.216], ["Si", 0.875, 0.625, 0.216], ["Si", 0.0, 0.25, 0.1728], ["Si", 0.25, 0.0, 0.1728], ["Si", 0.0, 0.75, 0.1728], ["Si", 0.25, 0.5, 0.1728], ["Si", 0.5, 0.25, 0.1728], ["Si", 0.75, 0.0, 0.1728], ["Si", 0.5, 0.75, 0.1728], ["Si", 0.75, 0.5, 0.1728], ["Si", 0.125, 0.125, 0.1296], ["Si", 0.375, 0.375, 0.1296], ["Si", 0.125, 0.625, 0.1296], ["Si", 0.375, 0.875, 0.1296], ["Si", 0.625, 0.125, 0.1296], ["Si", 0.875, 0.375, 0.1296], ["Si", 0.625, 0.625, 0.1296], ["Si", 0.875, 0.875, 0.1296], ["Si", 0.0086, 0.9945, 0.0863], ["Si", 0.2461, 0.251, 0.0856], ["Si", 0.0004, 0.5028, 0.0836], ["Si", 0.2485, 0.7494, 0.0838], ["Si", 0.502, 0.0026, 0.0857], ["Si", 0.7483, 0.2487, 0.0861], ["Si", 0.5015, 0.502, 0.0837], ["Si", 0.7494, 0.7493, 0.0836], ["Si", 0.1292, 0.3785, 0.0395], ["Si", 0.3679, 0.1216, 0.043], ["Si", 0.1146, 0.8619, 0.0387], ["Si", 0.3789, 0.6302, 0.0384], ["Si", 0.6211, 0.3661, 0.0402], ["Si", 0.8843, 0.1261, 0.0468], ["Si", 0.6333, 0.8873, 0.0405], ["Si", 0.8718, 0.6222, 0.0372], ["Si", 0.9817, 0.264, 0.0004], ["Si", 0.2628, 0.9763, 0.9994], ["Si", 0.963, 0.7527, 0.9828], ["Si", 0.2769, 0.4798, 0.9943], ["Si", 0.472, 0.2596, 0.9982], ["Si", 0.7897, 0.995, 0.9982], ["Si", 0.4856, 0.7876, 0.9979], ["Si", 0.7646, 0.4641, 0.9952], ["O", 0.5092, 0.7061, 0.5378], ["O", 0.5109, 0.1909, 0.9549], ["O", 0.3961, 0.708, 0.7991], ["Ga", 0.1352, 0.6113, 0.9151], ["Ga", 0.0844, 0.6167, 0.5182], ["O", 0.8942, 0.8955, 0.9777], ["Mg", 0.9451, 0.1656, 0.7877], ["Mg", 0.7598, 0.963, 0.755], ["O", 0.0491, 0.8632, 0.6398], ["O", 0.8146, 0.4599, 0.6265], ["Ga", 0.2597, 0.4242, 0.7605], ["O", 0.5606, 0.3424, 0.8706], ["Ga", 0.2419, 0.264, 0.6062], ["O", 0.2148, 0.577, 0.7406], ["Ga", 0.9707, 0.196, 0.5842], ["O", 0.4211, 0.8602, 0.8822], ["Ga", 0.7114, 0.9714, 0.8381], ["O", 0.0914, 0.58, 0.6452], ["Mg", 0.6172, 0.4982, 0.8892], ["O", 0.2221, 0.0344, 0.9512], ["O", 0.5899, 0.5004, 0.6841], ["O", 0.1961, 0.1546, 0.6473], ["O", 0.5146, 0.639, 0.8767], ["O", 0.2288, 0.5463, 0.5452], ["O", 0.7256, 0.2106, 0.6902], ["Mg", 0.9081, 0.8914, 0.5198], ["O", 0.7298, 0.5099, 0.5313], ["O", 0.3772, 0.8435, 0.731], ["Ga", 0.8967, 0.8611, 0.6658], ["O", 0.7433, 0.1913, 0.4728], ["O", 0.5317, 0.7486, 0.6336], ["O", 0.7852, 0.0827, 0.8002], ["O", 0.9925, 0.1988, 0.7254], ["O", 0.3996, 0.861, 0.4427], ["O", 0.5216, 0.9988, 0.6605], ["Ga", 0.5785, 0.4831, 0.7466], ["O", 0.9542, 0.1139, 0.6354], ["Ga", 0.7167, 0.3852, 0.6683], ["O", 0.2098, 0.677, 0.8682], ["O", 0.865, 0.7034, 0.9432], ["O", 0.8754, 0.6012, 0.7784], ["O", 0.429, 0.1504, 0.7116], ["O", 0.9482, 0.342, 0.8052], ["O", 0.5672, 0.9177, 0.8067], ["O", 0.9915, 0.5398, 0.5617], ["O", 0.266, 0.4204, 0.6257], ["Ga", 0.4612, 0.0381, 0.8254], ["O", 0.39, 0.1081, 0.876], ["Ga", 0.3621, 0.9851, 0.6925], ["O", 0.0839, 0.0707, 0.5671], ["O", 0.0165, 0.1921, 0.9575], ["O", 0.2857, 0.9832, 0.5211], ["Ga", 0.1306, 0.4849, 0.5921], ["Ga", 0.2696, 0.7252, 0.7612], ["O", 0.7422, 0.0741, 0.9581], ["Ga", 0.4022, 0.5718, 0.5395], ["O", 0.2581, 0.277, 0.7884], ["Mg", 0.4527, 0.0917, 0.5347], ["O", 0.6451, 0.8518, 0.7239], ["Ga", 0.8543, 0.5598, 0.9144], ["Ga", 0.5643, 0.1611, 0.6745], ["O", 0.926, 0.0292, 0.8947], ["Ga", 0.4148, 0.2298, 0.765], ["O", 0.0645, 0.0411, 0.8036], ["Ga", 0.7029, 0.9208, 0.5762], ["Ga", 0.1483, 0.201, 0.7027], ["O", 0.3181, 0.0452, 0.7958], ["O", 0.0588, 0.784, 0.5299], ["O", 0.7139, 0.8527, 0.8801], ["Ga", 0.1508, 0.0817, 0.5113], ["Mg", 0.2152, 0.1543, 0.8354], ["Ga", 0.5072, 0.3204, 0.5847], ["Ga", 0.8795, 0.1377, 0.6875], ["Mg", 0.5182, 0.8423, 0.4977], ["O", 0.1707, 0.9824, 0.875], ["O", 0.9608, 0.7863, 0.8586], ["O", 0.6873, 0.3884, 0.7782], ["O", 0.0429, 0.556, 0.4677], ["Ga", 0.0744, 0.8893, 0.8374], ["O", 0.2937, 0.7665, 0.5789], ["Ga", 0.0748, 0.1012, 0.9133], ["Ga", 0.423, 0.855, 0.6025], ["O", 0.1485, 0.8239, 0.7844], ["O", 0.8526, 0.2851, 0.5574], ["O", 0.8651, 0.87, 0.4511], ["Ga", 0.7741, 0.7051, 0.7441], ["Mg", 0.2, 0.7461, 0.6355], ["O", 0.483, 0.4933, 0.5882], ["O", 0.5244, 0.0186, 0.4795], ["Ga", 0.8498, 0.4346, 0.7684], ["O", 0.6141, 0.6452, 0.7583], ["O", 0.8777, 0.3665, 0.9863], ["Ga", 0.5209, 0.7942, 0.7661], ["O", 0.1993, 0.3615, 0.7083], ["Ga", 0.2228, 0.828, 0.5301], ["O", 0.6536, 0.1045, 0.8741], ["Ga", 0.7381, 0.1852, 0.5297], ["Mg", 0.9183, 0.5551, 0.6681], ["Ga", 0.1859, 0.9825, 0.7679], ["O", 0.6614, 0.7372, 0.4698], ["O", 0.7529, 0.8947, 0.6327], ["O", 0.575, 0.2915, 0.6375], ["O", 0.8016, 0.035, 0.5489], ["O", 0.3758, 0.8851, 0.9803], ["Ga", 0.842, 0.458, 0.5684], ["O", 0.431, 0.4029, 0.7518], ["Mg", 0.6742, 0.2612, 0.8276], ["Ga", 0.8462, 0.6945, 0.8285], ["O", 0.7703, 0.5835, 0.8641], ["Ga", 0.3168, 0.9717, 0.9069], ["O", 0.856, 0.7132, 0.6916], ["O", 0.5308, 0.9438, 0.5672], ["O", 0.7218, 0.4927, 0.9452], ["O", 0.8691, 0.9787, 0.7068], ["Ga", 0.977, 0.3455, 0.866], ["O", 0.7921, 0.8183, 0.7909], ["O", 0.4736, 0.5104, 0.4897], ["O", 0.5829, 0.2218, 0.5452], ["O", 0.563, 0.7464, 0.9567], ["O", 0.767, 0.7924, 0.5453], ["O", 0.2952, 0.9204, 0.6405], ["O", 0.8802, 0.3773, 0.4445], ["O", 0.2351, 0.5183, 0.9474], ["Ga", 0.1165, 0.0139, 0.6263], ["O", 0.1008, 0.2317, 0.8741], ["O", 0.5321, 0.1744, 0.7999], ["O", 0.8238, 0.2852, 0.8804], ["O", 0.2542, 0.7241, 0.4833], ["O", 0.3587, 0.3578, 0.4429], ["O", 0.3804, 0.3728, 0.9855], ["Ga", 0.6735, 0.6609, 0.5256], ["O", 0.2026, 0.0379, 0.7145], ["O", 0.0871, 0.7319, 0.9537], ["Ga", 0.6194, 0.8585, 0.6671], ["Ga", 0.5727, 0.7831, 0.9014], ["O", 0.3686, 0.2204, 0.5733], ["Ga", 0.3689, 0.7001, 0.8579], ["O", 0.8422, 0.4401, 0.709], ["O", 0.1918, 0.2082, 0.477], ["Ga", 0.5208, 0.2056, 0.8986], ["Mg", 0.8741, 0.8603, 0.9107], ["O", 0.0926, 0.3153, 0.5835], ["O", 0.3339, 0.6296, 0.6634], ["Ga", 0.8, 0.1394, 0.9088], ["Ga", 0.4846, 0.5777, 0.6428], ["O", 0.0042, 0.4973, 0.8962], ["Ga", 0.2236, 0.5058, 0.6764], ["O", 0.0181, 0.0107, 0.4826]]}, "structure_after_r2scan": {"lattice_angstrom": [[10.88, 0.0, 0.0], [0.0, 10.88, 0.0], [0.0, 0.0, 31.479]], "sites_fractional": [["Si", 0.9728, 0.9724, 0.4345], ["Si", 0.2515, 0.2622, 0.434], ["Si", 0.975, 0.4842, 0.4302], ["Si", 0.2793, 0.764, 0.4335], ["Si", 0.4815, 0.9898, 0.4307], ["Si", 0.7807, 0.27, 0.4322], ["Si", 0.4608, 0.4692, 0.4406], ["Si", 0.7537, 0.7765, 0.4311], ["Si", 0.1192, 0.3753, 0.3893], ["Si", 0.3643, 0.1265, 0.3904], ["Si", 0.1239, 0.8692, 0.3934], ["Si", 0.3755, 0.6157, 0.3915], ["Si", 0.6201, 0.375, 0.3961], ["Si", 0.8799, 0.1242, 0.3895], ["Si", 0.6245, 0.8871, 0.3864], ["Si", 0.8632, 0.627, 0.3903], ["Si", 0.0024, 0.2477, 0.3452], ["Si", 0.2449, 0.9966, 0.3469], ["Si", 0.998, 0.7469, 0.3474], ["Si", 0.2479, 0.4987, 0.3462], ["Si", 0.4999, 0.2499, 0.3483], ["Si", 0.7536, 0.0053, 0.3445], ["Si", 0.5, 0.7473, 0.3469], ["Si", 0.7412, 0.4977, 0.3475], ["Si", 0.125, 0.125, 0.3024], ["Si", 0.375, 0.375, 0.3024], ["Si", 0.125, 0.625, 0.3024], ["Si", 0.375, 0.875, 0.3024], ["Si", 0.625, 0.125, 0.3024], ["Si", 0.875, 0.375, 0.3024], ["Si", 0.625, 0.625, 0.3024], ["Si", 0.875, 0.875, 0.3024], ["Si", 0.0, 0.0, 0.2592], ["Si", 0.25, 0.25, 0.2592], ["Si", 0.0, 0.5, 0.2592], ["Si", 0.25, 0.75, 0.2592], ["Si", 0.5, 0.0, 0.2592], ["Si", 0.75, 0.25, 0.2592], ["Si", 0.5, 0.5, 0.2592], ["Si", 0.75, 0.75, 0.2592], ["Si", 0.125, 0.375, 0.216], ["Si", 0.375, 0.125, 0.216], ["Si", 0.125, 0.875, 0.216], ["Si", 0.375, 0.625, 0.216], ["Si", 0.625, 0.375, 0.216], ["Si", 0.875, 0.125, 0.216], ["Si", 0.625, 0.875, 0.216], ["Si", 0.875, 0.625, 0.216], ["Si", 0.0, 0.25, 0.1728], ["Si", 0.25, 0.0, 0.1728], ["Si", 0.0, 0.75, 0.1728], ["Si", 0.25, 0.5, 0.1728], ["Si", 0.5, 0.25, 0.1728], ["Si", 0.75, 0.0, 0.1728], ["Si", 0.5, 0.75, 0.1728], ["Si", 0.75, 0.5, 0.1728], ["Si", 0.125, 0.125, 0.1296], ["Si", 0.375, 0.375, 0.1296], ["Si", 0.125, 0.625, 0.1296], ["Si", 0.375, 0.875, 0.1296], ["Si", 0.625, 0.125, 0.1296], ["Si", 0.875, 0.375, 0.1296], ["Si", 0.625, 0.625, 0.1296], ["Si", 0.875, 0.875, 0.1296], ["Si", 0.0082, 0.9947, 0.0867], ["Si", 0.2467, 0.2509, 0.0862], ["Si", 0.0, 0.5026, 0.084], ["Si", 0.2491, 0.7494, 0.0841], ["Si", 0.5027, 0.0019, 0.0862], ["Si", 0.7486, 0.2491, 0.0868], ["Si", 0.5016, 0.5018, 0.0842], ["Si", 0.7503, 0.7492, 0.0839], ["Si", 0.1299, 0.3784, 0.0405], ["Si", 0.3691, 0.1218, 0.044], ["Si", 0.1152, 0.8635, 0.0388], ["Si", 0.3795, 0.6303, 0.0389], ["Si", 0.6219, 0.3665, 0.0409], ["Si", 0.8842, 0.1269, 0.0477], ["Si", 0.6346, 0.8881, 0.0411], ["Si", 0.8719, 0.6224, 0.0375], ["Si", 0.9826, 0.2642, 0.002], ["Si", 0.2653, 0.977, 0.0009], ["Si", 0.9707, 0.7559, 0.9862], ["Si", 0.2779, 0.479, 0.9965], ["Si", 0.4732, 0.2596, 0.0002], ["Si", 0.7907, 0.9959, 0.9996], ["Si", 0.4876, 0.7871, 0.9995], ["Si", 0.7668, 0.465, 0.9972], ["O", 0.5073, 0.7098, 0.5392], ["O", 0.5101, 0.189, 0.9567], ["O", 0.3994, 0.7125, 0.8004], ["Ga", 0.138, 0.6121, 0.917], ["Ga", 0.0853, 0.6156, 0.5183], ["O", 0.8959, 0.8976, 0.9797], ["Mg", 0.9462, 0.1673, 0.7882], ["Mg", 0.7593, 0.9634, 0.7559], ["O", 0.0505, 0.8654, 0.642], ["O", 0.8179, 0.4569, 0.627], ["Ga", 0.262, 0.4272, 0.7608], ["O", 0.5642, 0.3441, 0.8734], ["Ga", 0.2417, 0.2623, 0.6055], ["O", 0.2176, 0.5805, 0.7424], ["Ga", 0.9707, 0.1934, 0.5839], ["O", 0.422, 0.8594, 0.884], ["Ga", 0.7135, 0.9739, 0.8397], ["O", 0.0908, 0.5794, 0.6459], ["Mg", 0.6209, 0.5003, 0.8918], ["O", 0.2242, 0.0348, 0.9521], ["O", 0.5886, 0.4997, 0.6838], ["O", 0.1962, 0.1555, 0.6477], ["O", 0.5189, 0.6402, 0.8778], ["O", 0.2298, 0.5472, 0.5461], ["O", 0.7257, 0.212, 0.6911], ["Mg", 0.9073, 0.889, 0.5194], ["O", 0.7241, 0.5113, 0.535], ["O", 0.3763, 0.8483, 0.7326], ["Ga", 0.8956, 0.8634, 0.666], ["O", 0.7448, 0.1879, 0.4726], ["O", 0.5288, 0.7491, 0.6349], ["O", 0.7899, 0.0806, 0.8013], ["O", 0.9918, 0.2006, 0.7255], ["O", 0.3971, 0.8611, 0.442], ["O", 0.5212, 0.0007, 0.6628], ["Ga", 0.5801, 0.4843, 0.7464], ["O", 0.9546, 0.1148, 0.6358], ["Ga", 0.7168, 0.3852, 0.6679], ["O", 0.2151, 0.6706, 0.8694], ["O", 0.8699, 0.7058, 0.9449], ["O", 0.8765, 0.6013, 0.7792], ["O", 0.4307, 0.1544, 0.7128], ["O", 0.9472, 0.3429, 0.8062], ["O", 0.5694, 0.9217, 0.8076], ["O", 0.9917, 0.5395, 0.5623], ["O", 0.2645, 0.4179, 0.6263], ["Ga", 0.4643, 0.0429, 0.8263], ["O", 0.3946, 0.1082, 0.8772], ["Ga", 0.3621, 0.9881, 0.6932], ["O", 0.0876, 0.0711, 0.5679], ["O", 0.0142, 0.1926, 0.9584], ["O", 0.2864, 0.9819, 0.5226], ["Ga", 0.131, 0.4844, 0.5921], ["Ga", 0.2718, 0.7283, 0.7628], ["O", 0.7428, 0.0736, 0.9588], ["Ga", 0.4029, 0.572, 0.5385], ["O", 0.2592, 0.283, 0.7901], ["Mg", 0.4546, 0.0892, 0.5345], ["O", 0.6431, 0.8557, 0.7246], ["Ga", 0.8578, 0.5636, 0.9162], ["Ga", 0.5645, 0.163, 0.675], ["O", 0.93, 0.0293, 0.8959], ["Ga", 0.4146, 0.2316, 0.7664], ["O", 0.0687, 0.0465, 0.8042], ["Ga", 0.7025, 0.922, 0.5765], ["Ga", 0.147, 0.2029, 0.7024], ["O", 0.3223, 0.0539, 0.7961], ["O", 0.0587, 0.7822, 0.531], ["O", 0.7165, 0.8548, 0.8814], ["Ga", 0.1525, 0.0801, 0.5107], ["Mg", 0.2163, 0.1581, 0.8364], ["Ga", 0.5093, 0.3203, 0.5841], ["Ga", 0.8791, 0.138, 0.6875], ["Mg", 0.5118, 0.8323, 0.4935], ["O", 0.1746, 0.9851, 0.8753], ["O", 0.9625, 0.7904, 0.8588], ["O", 0.6878, 0.3919, 0.7793], ["O", 0.0415, 0.5544, 0.4686], ["Ga", 0.0741, 0.8962, 0.8383], ["O", 0.2903, 0.7687, 0.58], ["Ga", 0.078, 0.1027, 0.915], ["Ga", 0.4223, 0.854, 0.6021], ["O", 0.1537, 0.8289, 0.7865], ["O", 0.8526, 0.2842, 0.5578], ["O", 0.8644, 0.8699, 0.4523], ["Ga", 0.7757, 0.7047, 0.7447], ["Mg", 0.1988, 0.7464, 0.6363], ["O", 0.481, 0.493, 0.5883], ["O", 0.5238, 0.0128, 0.4802], ["Ga", 0.8505, 0.4355, 0.769], ["O", 0.6142, 0.6471, 0.7577], ["O", 0.8796, 0.3676, 0.9879], ["Ga", 0.5227, 0.7974, 0.7668], ["O", 0.1974, 0.3639, 0.7093], ["Ga", 0.2224, 0.8269, 0.53], ["O", 0.6572, 0.107, 0.8752], ["Ga", 0.7398, 0.1845, 0.529], ["Mg", 0.9171, 0.5564, 0.6681], ["Ga", 0.1907, 0.9861, 0.769], ["O", 0.6628, 0.7361, 0.4707], ["O", 0.7517, 0.8956, 0.6335], ["O", 0.5776, 0.2908, 0.6371], ["O", 0.8035, 0.0359, 0.55], ["O", 0.3772, 0.8847, 0.9819], ["Ga", 0.8433, 0.4563, 0.5685], ["O", 0.4328, 0.405, 0.7529], ["Mg", 0.6757, 0.2662, 0.8298], ["Ga", 0.8487, 0.6956, 0.8294], ["O", 0.7739, 0.5863, 0.8656], ["Ga", 0.3192, 0.9731, 0.9078], ["O", 0.8556, 0.715, 0.692], ["O", 0.5318, 0.9494, 0.5711], ["O", 0.725, 0.4948, 0.9468], ["O", 0.8684, 0.9797, 0.7076], ["Ga", 0.9792, 0.3479, 0.8673], ["O", 0.7926, 0.8172, 0.791], ["O", 0.4782, 0.5168, 0.4892], ["O", 0.5853, 0.2203, 0.5455], ["O", 0.5647, 0.7464, 0.9578], ["O", 0.7682, 0.7918, 0.5473], ["O", 0.295, 0.9218, 0.6416], ["O", 0.8794, 0.3772, 0.4471], ["O", 0.2343, 0.5165, 0.9495], ["Ga", 0.1201, 0.0134, 0.626], ["O", 0.1027, 0.2335, 0.8755], ["O", 0.5342, 0.1799, 0.8014], ["O", 0.8272, 0.2855, 0.8816], ["O", 0.2569, 0.7234, 0.4837], ["O", 0.3597, 0.3593, 0.4465], ["O", 0.3819, 0.3728, 0.9873], ["Ga", 0.6729, 0.6631, 0.5263], ["O", 0.2048, 0.0429, 0.7158], ["O", 0.0912, 0.7361, 0.954], ["Ga", 0.6177, 0.8595, 0.6676], ["Ga", 0.5753, 0.7845, 0.9027], ["O", 0.3715, 0.2184, 0.5747], ["Ga", 0.3726, 0.7003, 0.8593], ["O", 0.8393, 0.4432, 0.7096], ["O", 0.1962, 0.2091, 0.4787], ["Ga", 0.5245, 0.2062, 0.9008], ["Mg", 0.8776, 0.8608, 0.9128], ["O", 0.0914, 0.3147, 0.5845], ["O", 0.3335, 0.6282, 0.664], ["Ga", 0.8053, 0.1408, 0.9106], ["Ga", 0.4838, 0.5778, 0.6426], ["O", 0.0063, 0.4984, 0.8973], ["Ga", 0.2231, 0.5047, 0.6762], ["O", 0.0183, 0.0093, 0.4835]]}, "definitions": "The barrier for holes is the channel's valence edge less the insulator's, and that for electrons is the insulator's conduction edge less the channel's. By our own rule, the glass's valence edge passes over one filled level for every 20 anions, which in oxides usually puts it 0.2 to 0.7 eV under the highest, and with nitrogen can put it further. Its conduction edge passes over up to as many empty levels that are spread over fewer than ten atoms.", "notes_on_the_results": {"why_null": "Most of this design's stacks have no gap, so charge can cross their interfaces and pin the line-up. The mean barriers are left null, as are those of each stack with no gap."}, "run_times": ["r²SCAN and HSE06 on the channel's crystal in our DFT code (8 atoms): 26 s on 16 vCPUs (Intel Xeon).", "melt, quench and vibrations of the glass with PET-MAD, 6 runs (120 atoms): 1,311 to 3,586 s each on 4 vCPUs (AMD EPYC, Intel Xeon).", "r²SCAN relaxation of the glass in our DFT code, 6 runs (120 atoms): 123 to 498 s each on 16 vCPUs (AMD EPYC, Intel Xeon).", "levels of the glass in our DFT code, once with HSE06 and twice with dielectric-dependent PBE0, 6 runs (120 atoms): 364 to 600 s each on 16 vCPUs (AMD EPYC).", "melt and quench of the insulator on the channel with PET-MAD, 10 runs (236 atoms): 533 to 1,902 s each on 16 vCPUs (AMD EPYC, Intel Xeon).", "r²SCAN relaxation of the stack in our DFT code, 10 runs (236 atoms): 126 to 363 s each on 16 vCPUs (AMD EPYC, Intel Xeon)."]}